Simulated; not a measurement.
{"property": "capture of carriers at a defect's level", "host": "α-quartz SiO₂", "formula": "SiO2", "space_group": "P3_221", "defect": "N on a site of O next to an interstitial Li", "symbol": "N_O–Li_i", "level": "(-1/-2)", "method": "Every value is calculated by DFT, and not measured, in our plane-wave PAW DFT code. Each is under its method's name: the screened hybrid HSE06; DD-r²SCAN, which is r²SCAN with a share of 1/ε∞ = 0.417 of unscreened exact exchange; the middle-range hybrid HISS; or plain r²SCAN, whose gap is too narrow. The cell has 144 sites, on r²SCAN's lattice, with one mean-value k-point and smooth cutoffs centred on 510 eV (HSE06 and HISS) and 540 eV (DD-r²SCAN and r²SCAN). Each charge's start came from a search of many sites, shapes and spins in r²SCAN and HSE06, on an earlier build. HSE06 relaxed those starts. To find two states that a downhill path joins, one charge's structure is then given the other charge and relaxed. Each method relaxed both states at those spins, and followed each along the line through the minima, with closed shells kept unpolarised. Lower electronic states were searched for at both minima's structures, and not at the other points. The points take a looser SCF tolerance than the default, which moved a test's energy by under 0.2 meV. Where the carrier leaves its orbital on the defect, the difference of the two curves is extended as a straight line. Levels have Kumagai and Oba's correction (Phys. Rev. B 89, 195205), and count from that method's own band edges. The ions beyond the cell are added, as a second vibration that a point charge displaces, to the relaxation energies, Huang–Rhys factors, light, barriers and cross-sections. Cross-sections follow Alkauskas, Yan and Van de Walle (Phys. Rev. B 90, 075202), on each method's anharmonic curves. All take HSE06's electron–phonon coupling with the bands within 26 meV of the edge, uncorrected for the cell's charge, and a point charge's Sommerfeld factor at HSE06's harmonic mean mass. That analysis is by our own code. There is no spin–orbit coupling, dispersion term, vibrational entropy or narrowing of the gap by vibrations.", "lab_check": {"result": "This kind missed most of the marks that were set before it was compared with measurements. Only its levels passed. The figures are HSE06's, mostly for Si, Ge and GaN, and no gate oxide or silicon nitride was checked.", "levels": "Passed in HSE06 and DD-r²SCAN, and missed in the other two. 55 of 57 were found, and missed by 0.13 eV on average (10% of the gap), and by up to 0.67. DD-r²SCAN's missed by 0.13, HISS's by 0.18 and r²SCAN's by 0.28. Differences within a host missed by 0.14 eV, which is 90% of their mean size, though those over 0.2 eV had the right sign in 93% of pairs. The only three in oxides (Ga₂O₃ and ZnO) were all about 0.4 eV too shallow (34 to 71% of their depth). HSE06's gaps of GaN and AlN are 8% too narrow, and the other hybrids' 5 to 16% too wide. Oxides' gaps may be further off.", "relaxation_energies": "Missed. 20 were too large by 0.17 eV on average (53% of the measured mean), as an offset and not a factor, and the other hybrids' were larger still. In GaN about 0.07 eV of that comes from how the measured ones are defined. Changes within a host were good to 28%, and those over 0.1 eV had the right sign in 96% of pairs. Ten phonon energies were 37% too low, largely as they leave out the ions beyond the cell.", "light": "Missed. All 16 energies were too low, by 0.45 eV on average (17%; DD-r²SCAN's missed by 12% and HISS's by 11%) and by up to 1.3 in ZnO, though changes over 0.2 eV within a host all had the right sign. Ten widths in GaN were within 11% on average, but their order was unreliable.", "cross_sections": "Missed badly. 30 of 44 got a value. The 16 that release under three times their relaxation energy were off by a median factor of 10, and by up to 10⁵. The other 14 were off by a median factor of about 6,000, and by up to 10¹⁰ or more, nearly all too low, as were all 7 at attractive centres.", "barriers": "Missed. The cross-sections' own had a value for only 11, which missed by 0.02 eV on average, or as much as their size. Of the 16 classical barriers on the curves, 8 were under 0.1 eV, and the rest were 0.12 to 2.3 eV. So a high barrier or a small cross-section here doesn't show that the real capture is slow."}, "known_error": "A random sample, of 69 levels of 25 defects, was repeated in HSE06 in a cell about twice as large, at one k-point. In gaps over 2 eV the levels moved by 0.3% of the gap on average, the relaxation energies by 1.5% of their mean and the barriers by 5% of theirs. In narrower gaps those were 1.3%, 7% and 27%, the last mostly in a few cases. Cross-sections typically moved under twofold, but at worst by over 10⁵ (in Ge). By the later, fuller set of those repeats, about one in nine distances between the minima, and one in seven Huang–Rhys factors, moved by 10% or more. Searching 26 crossings in all coordinates changed their barriers by about 20% of their mean, and lowered 5 by over 0.1 eV. In a small cell, VASP's HSE06 repeated 172 sums of the two relaxation energies to 0.3% of their mean in the wider gaps, and to 0.5% in the narrower. In one more it ended in another electronic state, and was 55% higher. A barrier that rests on an extended curve is rough. Searching 61 defects again, with three times the random moves, found a lower state at 7 of their 183 stable charges (4%).", "definitions": "Q is the mass-weighted distance along the straight line from the higher charge's minimum (x = 0) to the lower's (x = 1). A charge's relaxation energy is its energy at the other's structure above its own minimum. Its phonon energy is from the cell's curvature along Q about that minimum, and its Huang–Rhys factor counts the phonons in its relaxation. A barrier on the curves is the least classical energy at which the two states meet, with the carrier at its band's edge. Tunnelling or a crossing off the line can make a real activation energy far lower, and a repulsive centre's field adds to it. Marcus's is (released − λ)²/4λ, for the mean relaxation energy λ, where the two are within twofold. A capture is inverted if it releases more than the final charge's relaxation energy. Light's energies are vertical ones, between the level and that band's edge. They're given where they lie in the gap and both charges keep the carrier on the defect, and don't show that it glows. A width is at half height, for a Gaussian. It takes one vibration along the line for all those in the cell, and so is narrower than they would give wherever soft and stiff ones both take part. A cross-section is for direct capture by many phonons alone, into one final structure, and is the coefficient over √(3kT/m), with the density-of-states mass. It leaves out capture through excited or hydrogen-like states, other vibrations, Auger capture and light, so a real one can be far larger. The carrier is taken to be in its band, though many oxides trap holes by themselves. A host's atom between the sites, with an empty site beside it, has sometimes just swung aside by about 1 Å, with its bonds whole. A small v is a vacancy.", "notes_with_values_in_HSE06_unless_they_name_another_method": ["Some of these results are doubtful; see the notes after them."], "band_gap_eV": {"HSE06": 7.82, "DD-r²SCAN": 10.58, "HISS": 8.97, "r²SCAN": 6.61}, "level_above_valence_band_eV": {"HSE06": 6.84, "DD-r²SCAN": 8.78, "HISS": 7.7, "r²SCAN": 6.04}, "distance_between_the_minima_u½Å": {"HSE06": 10.53, "DD-r²SCAN": 10.74, "HISS": 10.73, "r²SCAN": 10.52}, "longest_move_of_an_atom_Å": {"HSE06": 1.29, "DD-r²SCAN": 1.23, "HISS": 1.25, "r²SCAN": 1.27}, "part_of_each_relaxation_energy_from_ions_beyond_the_cell_eV": 0.33, "states": [{"charge": -1, "net_spin_μB": 1, "structure_in_HSE06": "One Li lies between the sites, with 3 O at 1.79 to 2.01 Å, 1 N at 1.91 Å and 2 Si at 2.43 to 2.59 Å. One N lies on a 2-fold site of O, with 2 Si at 1.62 to 1.63 Å and 1 Li at 1.91 Å. Those two atoms are 1.91 Å apart.", "relaxation_energy_eV": {"HSE06": 2.29, "DD-r²SCAN": 2.34, "HISS": 2.35, "r²SCAN": 2.18}, "phonon_energy_meV": {"HSE06": 63, "DD-r²SCAN": 61, "HISS": 61, "r²SCAN": 62}, "Huang_Rhys_factor": {"HSE06": 34.0, "DD-r²SCAN": 35.0, "HISS": 36.0, "r²SCAN": 32.0}}, {"charge": -2, "net_spin_μB": 0, "structure_in_HSE06": "One Si lies between the sites, with 3 O at 1.70 to 1.75 Å. One Li lies between the sites, with 3 O at 1.75 to 2.01 Å and 1 N at 1.99 Å. One N lies on a 2-fold site of O, with 2 Si at 1.62 Å and 1 Li at 1.99 Å. A 4-fold site of Si is empty, 1.53 Å from the Si, 1.62 Å from the Li and 3.53 Å from the N.", "relaxation_is_a_rough_one_from_an_extended_curve_in": "r²SCAN", "relaxation_energy_eV": {"HSE06": 2.36, "DD-r²SCAN": 2.75, "HISS": 2.69, "r²SCAN": 2.26}, "phonon_energy_meV": {"HSE06": 38, "DD-r²SCAN": 37, "HISS": 37, "r²SCAN": 38}, "Huang_Rhys_factor": {"HSE06": 57.0, "DD-r²SCAN": 69.0, "HISS": 66.0, "r²SCAN": 54.0}}], "electron_capture": {"reaction": "N_O–Li_i(-1) + e⁻ → N_O–Li_i(-2)", "centre": "repulsive", "energy_released_eV": {"HSE06": 0.98, "DD-r²SCAN": 1.8, "HISS": 1.27, "r²SCAN": 0.57}, "Marcus's_barrier_eV": {"HSE06": 0.2, "DD-r²SCAN": 0.05, "HISS": 0.15, "r²SCAN": 0.31}, "absorbed_light_that_frees_the_carrier_eV": {"HSE06": 3.27, "DD-r²SCAN": 4.14, "HISS": 3.62, "r²SCAN": 2.74}, "doubts_on_the_cross_section": "A point charge overstates the repulsion of so heavy or weakly screened a carrier.", "direct_multiphonon_cross_section_at_300_K_cm²": {"HSE06": "under 1e-24", "DD-r²SCAN": "under 1e-24", "HISS": "under 1e-24", "r²SCAN": "under 1e-24"}, "in_HSE06": {"coupling_eV_per_u½Å": 0.063, "coupling_taken_at": "N_O–Li_i(-2)", "Sommerfeld_factor_at_300_K": 3.5e-05}}, "hole_capture": {"reaction": "N_O–Li_i(-2) + h⁺ → N_O–Li_i(-1)", "centre": "attractive", "energy_released_eV": {"HSE06": 6.84, "DD-r²SCAN": 8.78, "HISS": 7.7, "r²SCAN": 6.04}, "barrier_rests_on_an_extended_curve_in": "HSE06, HISS and r²SCAN", "barrier_on_the_curves_eV": {"HSE06": "over 2.5", "DD-r²SCAN": "over 2.5", "HISS": "over 2.5", "r²SCAN": "over 2.5"}, "Marcus's_barrier_eV": {"HSE06": 2.19, "DD-r²SCAN": "over 2.5", "HISS": "over 2.5", "r²SCAN": 1.65}, "emitted_light_eV": {"HSE06": 4.55, "DD-r²SCAN": 6.44, "HISS": 5.35, "r²SCAN": 3.86}, "its_width_at_0_K_eV": {"HSE06": 0.6, "DD-r²SCAN": 0.61, "HISS": 0.61, "r²SCAN": 0.59}, "doubts_on_the_cross_section": "An attractive centre often captures much faster through its hydrogen-like states.", "direct_multiphonon_cross_section_at_300_K_cm²": {"HSE06": "under 1e-24", "DD-r²SCAN": "under 1e-24", "HISS": "under 1e-24", "r²SCAN": "under 1e-24"}, "in_HSE06": {"coupling_eV_per_u½Å": 0.012, "coupling_taken_at": "N_O–Li_i(-2)", "Sommerfeld_factor_at_300_K": 130.0}}, "agreement_between_methods": {"the_level_lies": {"in the gap's upper half": "HSE06, DD-r²SCAN, HISS and r²SCAN"}, "the_lower_barrier_on_the_curves_is": {"the electron's": "HSE06, DD-r²SCAN, HISS and r²SCAN"}, "the_electron's_capture_is": {"not inverted": "HSE06, DD-r²SCAN, HISS and r²SCAN"}, "the_hole's_capture_is": {"inverted": "HSE06, DD-r²SCAN, HISS and r²SCAN"}, "range_of_λ_among_the_hybrids_as_percent_of_its_mean": 9}, "atoms_in_HSE06": {"orbital_that_takes_the_carrier": "By Löwdin's projections at x = 0.5 and one k-point, which can make like atoms differ, it has 55% on Si3 (mostly p), 7% on O5 (mostly p), 6% on Li1 (mostly s) and 6% on O1 (mostly p), and 3% on the half of the atoms that is furthest from the defect.", "bonds_and_near_distances_that_change_most_Å_from_-1_to_-2": ["Si3–O2 1.697 → 3.539", "O4–Li1 3.044 → 2.007", "O3–Li1 2.014 → 2.950", "Si1–Li1 2.428 → 2.830", "Li1–O2 2.001 → 1.747", "O1–Li1 1.794 → 1.992"], "columns": "atom | place at x = 0, in Å from the defect's middle | move to x = 1, in Å | moments at x = 0 and 1, in μB | Bader charges likewise", "nearest_atoms": ["Li1 | -0.58 -0.35 -0.68 | -0.29 0.80 -0.07 | 0.01 0.00 | 0.89 0.89", "N1 | 0.58 0.35 0.68 | -0.12 0.00 0.04 | 0.00 0.00 | -2.36 -2.36", "Si1 | 1.63 -0.81 0.22 | -0.12 0.03 -0.05 | 0.00 0.00 | 3.29 3.30", "Si2 | 0.43 1.44 1.88 | 0.00 -0.03 0.06 | 0.00 0.00 | 3.31 3.30", "O1 | -2.37 -0.25 -0.69 | -0.45 0.31 -0.06 | 0.12 0.00 | -1.70 -1.70", "O2 | -0.83 0.81 -2.29 | 0.53 -0.40 -0.11 | 0.01 0.00 | -1.69 -1.64", "O3 | 0.66 -1.93 -0.55 | 0.01 -0.12 0.10 | 0.00 0.00 | -1.70 -1.69", "Si3 | -2.39 1.18 -1.73 | -0.86 0.56 0.78 | 0.42 0.00 | 2.69 1.84", "O4 | -2.07 2.30 -0.56 | 0.39 -0.02 -0.04 | 0.02 0.00 | -1.68 -1.70", "O5 | -2.98 2.15 -3.01 | -0.21 -0.38 0.34 | 0.17 0.00 | -1.72 -1.68", "Si4 | -4.42 1.54 -3.44 | -0.08 -0.09 -0.06 | 0.09 0.00 | 3.32 3.34"]}, "curves_in_HSE06": {"columns": "x | Q in u½Å | the cell's energy in eV above its own minimum, of N_O–Li_i(-1) | of N_O–Li_i(-2). Brackets mark a point that the curve leaves out, as one charge's electrons are changing their state there or before it, and a dash one that wasn't obtained.", "points": ["-0.19 | -2.01 | 2.659 | 4.639", "-0.15 | -1.59 | 1.445 | 3.449", "-0.11 | -1.12 | 0.625 | 2.647", "-0.08 | -0.80 | 0.284 | 2.314", "0.00 | 0.00 | 0.000 | 2.033", "0.10 | 1.05 | 0.290 | 2.291", "0.20 | 2.11 | 0.844 | 2.778", "0.30 | 3.16 | 1.334 | 3.160", "0.40 | 4.21 | 1.597 | 3.231", "0.50 | 5.26 | 1.613 | 2.914", "0.60 | 6.32 | 1.463 | 2.271", "0.70 | 7.37 | 1.288 | 1.473", "0.80 | 8.42 | 1.237 | 0.722", "0.90 | 9.48 | 1.435 | 0.192", "1.00 | 10.53 | 1.958 | 0.000", "1.09 | 11.44 | 2.685 | 0.151", "1.17 | 12.34 | 3.629 | 0.601", "1.26 | 13.28 | (4.755) | 1.398", "1.36 | 14.29 | – | 2.599"]}, "host_crystal": {"primitive_cell_Å": ["4.9192 0.0000 0.0000", "-2.4596 4.2602 0.0000", "0.0000 0.0000 5.4160"], "supercell_matrix": [[-2, 1, 0], [-2, -3, 0], [2, 1, 2]], "nearest_image_Å": 13, "means_over_directions_in_r²SCAN": {"optical_permittivity": 2.4, "static_permittivity": 4.5, "mean_longitudinal_optical_phonon_meV": 124}, "masses_of_one_band_and_valley_in_HSE06": {"electron": {"density_of_states": 0.49, "harmonic_mean": 0.49}, "hole": {"density_of_states": 4.2, "harmonic_mean": 3.0}}}, "notes_on_the_results": {"notes_with_values_in_HSE06_unless_they_name_another_method": ["This N_O–Li_i(-1) lies 0.17 eV above the lowest that was found at that charge, and so is metastable. The level between the two charges' lowest states is at 7.01 eV from the valence band's edge.", "N_O–Li_i(-1) is never the lowest charge (a negative U), by at least 0.59 eV: 0 and -2 are equal at 7.60 eV from the valence band's edge.", "In the search for starts this pair at -2 lay above its separated parts at every Fermi level, so there it isn't bound, and would last only while they can't move.", "In HSE06, DD-r²SCAN, HISS and r²SCAN a curve has a hump between the minima, so the straight line is a poor path, and its barriers, phonon energies and cross-sections may be far off.", "A level that involves a strongly relaxed state can depend on the cell. "]}, "run_times": ["HSE06 relaxation and search for lower electronic states in our DFT code, 4 runs (145 atoms): 18 to 42 s each on one H100.", "HSE06 in our DFT code: both charges' relaxations, the points of both curves, and the searches for lower electronic states (145 atoms): 200 s on one H100.", "HSE06 relaxation of the perfect supercell, and band edges in the primitive cell, in our DFT code (144 atoms): 15 s on one H200.", "HSE06 electron–phonon couplings with the band edges in our DFT code (145 atoms): 102 s on one H100.", "DD-r²SCAN in our DFT code: both charges' relaxations, the points of both curves, and the searches for lower electronic states (145 atoms): 323 s on one H100.", "DD-r²SCAN relaxation of the perfect supercell, and band edges in the primitive cell, in our DFT code (144 atoms): 14 s on one H200.", "HISS in our DFT code: both charges' relaxations, the points of both curves, and the searches for lower electronic states (145 atoms): 331 s on one H100.", "HISS relaxation of the perfect supercell, and band edges in the primitive cell, in our DFT code (144 atoms): 24 s on one H200.", "r²SCAN in our DFT code: both charges' relaxations, the points of both curves, and the searches for lower electronic states (145 atoms): 850 s on 32 vCPUs (AMD EPYC 9755).", "r²SCAN relaxation of the perfect supercell, and band edges in the primitive cell, in our DFT code (144 atoms): 10 s on 32 vCPUs (AMD EPYC)."]}